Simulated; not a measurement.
{"formula": "CaSb2O6", "space_group": "P-31m", "property": "spin–orbit splittings at the band edges", "method": {"name": "r²SCAN with spin–orbit coupling", "program": "dft", "known_error": "In our tests on 11 semiconductors with no atom heavier than tellurium, r²SCAN's split-off energies were typically 5% under the measured ones (in Carrier and Wei, arXiv:cond-mat/0403409), while its gaps are usually too narrow, and its spin splittings have had only one test against measurement (Sakano et al., arXiv:1205.3005)."}, "notes": ["The bands, and so the gap, were made self-consistent with spin–orbit coupling, with no atom moved.", "The crystal has an inversion, which with time reversal keeps every level twofold, so no band's spins are split.", "Coordinates of k are in the reciprocal axes of the conventional cell.", "The remaining notes are on the crystal's structure and ground state.", "The gap in r²SCAN is typically 20 to 30% too narrow, by our tests."], "values": {"r²SCAN_gap_without_the_coupling_eV": 3.66, "r²SCAN_gap_with_the_coupling_eV": 3.67, "valence_top_at": "near k = (0.33, 0.33, 0.25)", "conduction_bottom_at": "Γ", "valence_spin_splitting_meV": 0, "valence_spin_splitting_coefficient_α_eV_Å": 0, "conduction_spin_splitting_meV": 0, "conduction_spin_splitting_coefficient_α_eV_Å": 0}, "measured": ["Measured: band gap 3.6 eV (layered structure).", "Measured: band gap 5.0 eV (powder, optical)."], "structure": {"cell": {"a": 5.257, "c": 5.031}, "sites": [["Ca", "1a", 0, 0, 0], ["Sb", "2d", "1/3", "2/3", 0.5], ["O", "6k", 0.3682, 0, 0.2832]], "relaxed_in": "r²SCAN", "starting_structure": "a measured one from the Crystallography Open Database"}, "ground_state": {"method": "r²SCAN", "program": "dft", "energy_above_hull_meV_per_atom": 0, "magnetic_order": "none"}, "notes_on_the_results": {"notes": ["Without the coupling, neither edge is a threefold level that lies clear of the other bands, so no split-off energy is given."]}, "run_times": {"this_property": ["r²SCAN+SOC single point with band energies (9 atoms, 96 k-points, with a search for the band edges): 27 s on 16 vCPUs (Intel Xeon)."]}}